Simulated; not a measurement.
{"formula": "Er2Re3Si5", "space_group": "P4/mnc", "property": "electric field gradients and quadrupole couplings", "method": {"name": "r²SCAN", "program": "our DFT code", "known_error": "In our tests on 74 crystals, 83 quadrupole couplings of various elements lay typically 10% from the measured ones, and within 25% four times in five, though small ones can be far off."}, "notes": ["The gradients are for atoms at rest. Vzz is the tensor's principal value of largest size. A coupling is the size of eQVzz/h, for the isotope's tabulated quadrupole moment Q (Stone, IAEA, INDC(NDS)-0833, 2021). A site's number counts its element's sites in the structure's order. The gradients are calculated with harder PAW data than usual, which can change the gradients at elements other than Re by about a tenth.", "Spin–orbit coupling is left out, which can move the gradients at and beside Re. In our tests it moved some heavy elements' by next to nothing, and Bi's in Bi₂Se₃ by over half.", "In our tests on five metals of lanthanides with 4f in the core, each relaxed in both codes, our DFT code's and VASP's gradients at atoms other than the lanthanide and Pt differed by up to a quarter, and small ones and their asymmetries by more.", "Any hyperfine field from the 4f moments of Er is left out.", "The remaining notes are on the crystal's structure and ground state.", "Er is calculated as trivalent, with its 4f electrons held in the core, so their moment and levels are left out. Its PAW file is pslibrary's, regenerated with an added f projector that was set by agreement with VASP.", "The ground state's values with spin–orbit coupling are our DFT code's without it, plus the changes that VASP finds in r²SCAN, since our DFT code can't add it with our PAW files that hold 4f electrons in the core."], "caution": "Some of these results are doubtful; see the notes after them.", "structure": {"cell": {"a": 10.926, "c": 5.46}, "sites": [["Er", "8h", 0.0783, 0.2376, 0], ["Re", "4d", 0, 0.5, 0.25], ["Re", "8h", 0.353, 0.6242, 0], ["Si", "4e", 0, 0, 0.2427], ["Si", "8g", 0.1723, 0.6723, 0.25], ["Si", "8h", 0.1863, 0.4728, 0]], "relaxed_in": "r²SCAN", "starting_structure": "a calculated one from the Materials Project"}, "values": {"sites": {"Er": {"Vzz_1e21_V_per_m2": null}, "Re1": {"Vzz_1e21_V_per_m2": -7.32, "asymmetry": 0.14, "Vzz_axis": "along c (towards a neighbouring Re)", "isotope": "187Re", "quadrupole_coupling_size_MHz": 343, "highest_NQR_line_MHz": 103}, "Re2": {"Vzz_1e21_V_per_m2": -13.8, "asymmetry": 0.72, "Vzz_axis": "at right angles to c (towards a neighbouring Si)", "isotope": "187Re", "quadrupole_coupling_size_MHz": 649, "highest_NQR_line_MHz": 180}, "Si1": {"Vzz_1e21_V_per_m2": 3.46, "asymmetry": 0.0}, "Si2": {"Vzz_1e21_V_per_m2": 5.69, "asymmetry": 0.56}, "Si3": {"Vzz_1e21_V_per_m2": -4.34, "asymmetry": 0.22}}}, "ground_state": {"method": "r²SCAN", "program": "our DFT code", "energy_above_hull_meV_per_atom": 0, "magnetic_order_without_4f_moments": "none"}, "notes_on_the_results": {"notes": ["In 10²¹ V/m², Vzz comes out as +15.2 (asymmetry 0.30) at Er. That isn't given as a value, since the 4f electrons are frozen as a round shell, which leaves out their own gradient.", "By Löwdin's projections, Re1's d orbitals hold 6.20 electrons, and dxy + dx²−y² − (dxz + dyz)/2 − dz² is +0.23, with z along the axis of Vzz; Re2's d orbitals hold 6.33 electrons, and dxy + dx²−y² − (dxz + dyz)/2 − dz² is −0.08, with z along the axis of Vzz. These counts move charge from anions to cations, so they compare only between sites with like neighbours, and to about 0.03 electron. A positive imbalance makes Vzz more positive, but uneven p orbitals, which aren't counted, often outweigh it.", "At Si1, Si2 and Si3, a coarser mesh of k-points may change the gradient by up to a quarter, or by 0.04 × 10²¹ V/m² where it is small."]}, "run_times": {"this_property": ["Our DFT code, r²SCAN single point with electric field gradients, 2 runs (40 atoms, 800 eV cutoff): 32 s (80 k-points) and 58 s (160 k-points) on 16 vCPUs (AMD EPYC).", "Our DFT code, r²SCAN single point (40 atoms, 160 k-points): 83 s on 16 vCPUs (Intel Xeon).", "Together these used 46 vCPU-minutes."]}}